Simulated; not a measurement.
{"formula": "OsS2", "space_group": "Pa-3", "property": "relaxed structure and ground state", "method": {"name": "BEEF-vdW", "program": "VASP 6.6.1", "in_general": "The crystal is relaxed with density functional theory in VASP, a plane-wave PAW code, using BEEF-vdW, a nonlocal van der Waals functional that was trained on molecules, solids and surfaces, with spin. DFT starts from a learned potential's guess (PET-MAD or PET-OMat) where that lies near the starting structure, and from the starting structure too where the guess goes far. A few collinear magnetic orders are tried wherever a moment survives, and the relaxation keeps the starting symmetry unless such an order lowers it. All this is at 0 K, for perfectly ordered crystals, without zero-point energy, spin–orbit coupling or a Hubbard U. VASP gives the energies, forces and stresses, and our own optimiser moves the atoms and the cell, with the stress corrected for the finite cutoff."}, "structure": {"cell": {"a": 5.684}, "sites": [["Os", "4a", 0, 0, 0], ["S", "8c", 0.3841, 0.3841, 0.3841]], "relaxed_in": "BEEF-vdW", "starting_structure": "a measured one from the Crystallography Open Database", "before_relaxation": {"space_group": "Pa-3", "cell": {"a": 5.619}, "sites": [["Os", "4a", 0, 0, 0], ["S", "8c", 0.3862, 0.3862, 0.3862]]}}, "values": {"volume_Å3_per_atom": 15.3, "density_g_per_cm3": 9.2, "formation_energy_eV_per_atom": -0.301, "band_gap_eV": 0.0, "magnetic_order": "none"}, "measured": ["Measured at an unlisted temperature: a = 5.619 Å (Stingl et al., Zeitschrift für Kristallographie, 1992; COD 9008419). The relaxed volume is 3.5% larger. In the measured cell, the relaxed fractional coordinates put every atom within 0.02 Å of its measured place."], "notes_on_the_results": {"notes": ["Relaxed OsS₂: space group Pa-3, 12 atoms in the primitive cell, 15.30 Å³ per atom, 9.20 g/cm³", "Neighbours: Os has 6 S at 2.37 Å [OsS₆ octahedron, angles 86 to 94°]. S has 1 S at 2.28 Å and 3 Os at 2.37 Å.", "Formation energy: −0.301 eV per atom, from hcp Os (space group P6_3/mmc) and orthorhombic S₈ (space group Fddd).", "Magnetism: no moments. No lower state came from starting with parallel spins.", "Band gap (BEEF-vdW): none, or under 0.05 eV, as the valence and conduction bands touch or nearly do. The density of states at the Fermi level, averaged over about 0.1 eV, is under 0.02 per eV per atom."]}, "run_times": {"this_calculation": ["VASP, BEEF-vdW single point, 4 runs (12 atoms): from 22 s (128 k-points, light settings) to 92 s (250 k-points) on 16 vCPUs, summing to 3.2 min.", "The learned potential PET-OMat, finite-difference Hessian to precondition DFT's relaxation, 2 runs (12 atoms): 13 to 16 s each on 4 vCPUs (Intel Xeon).", "VASP, BEEF-vdW relaxation, 2 runs (12 atoms, 3 steps): 64 s (54 k-points) and 68 s (108 k-points) on 16 vCPUs (Intel Xeon).", "VASP, BEEF-vdW single point with band energies (12 atoms, 250 k-points, bands at 198 k-points): 6.6 min on 16 vCPUs (AMD EPYC).", "Together these used 3.2 vCPU-hours."]}}